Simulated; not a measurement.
{"formula": "V4O9", "space_group": "Pnma", "property": "surface energy and work function", "of": {"face": "(1 0 0)", "termination": "O, with V at 0.92 Å, O at 1.23 Å and O at 1.70 Å beneath it as cut"}, "method": {"name": "r²SCAN on a slab", "program": "dft", "known_error": "In our r²SCAN tests on four faces of Fe and Ni, work functions were 0.25 to 1.0 eV too low, and Fe's mean surface energy matched measurement; other magnets' are untested."}, "notes": ["The slab was started in the crystal's magnetic order, and no other was tried at the face.", "The surface stress is rough: in our test on one face of a metal, it went from 0.8 to 1.9 N/m with the mesh and the thickness.", "The moments are sizes, for each element's outermost atoms, however deep those lie. Each is within a sphere whose radius is about 0.4 of its atom's shortest bond, so a change in that bond at the face changes the value by that alone.", "The cut isn't flat, but goes round some atoms.", "The cut breaks 17.6 V–O (1.99 to 2.47 Å) bonds per nm², for the two new faces together.", "The slab's atoms weren't shaken in DFT, so any distortion that orders the orbitals at the face may have been missed. In our tests with a U on six faces whose ions have a choice of orbitals, shaking lowered two surface energies, by 12 and 23%.", "The slab is bare and stoichiometric. A learned potential (PET-OMat) chose its cut and starting positions, from which r²SCAN relaxed it. A reconstruction may have been missed, and no other thickness was tried.", "The remaining notes are on the crystal's structure and ground state.", "Without a U, r²SCAN can turn an insulating oxide or halide with moments into a metal.", "r²SCAN can give a metal moments that are too large, or that the real one lacks, and can choose the wrong order."], "caution": "Some of these results are doubtful; see the notes after them.", "values": {"surface_energy_J_per_m2": 0.37, "work_function_eV": 6.41, "tensile_surface_stress_averaged_over_directions_N_per_m": -1.3, "outer_atoms_move_out_from_slab_middle_A": {"O": 0.31}, "moment_within_spheres_of_topmost_atoms_μB": {"V": 0.22}, "their_moment_within_spheres_in_the_crystal_μB": {"V": 0.34}}, "structure": {"cell": {"a": 17.657, "b": 3.623, "c": 9.386}, "sites": [["V", "4c", 0.0069, 0.25, 0.2285], ["V", "4c", 0.185, 0.25, 0.045], ["V", "4c", 0.334, 0.25, 0.2947], ["V", "4c", 0.4196, 0.25, 0.9592], ["O", "4c", 0.051, 0.25, 0.4509], ["O", "4c", 0.108, 0.25, 0.1417], ["O", "4c", 0.1568, 0.25, 0.8434], ["O", "4c", 0.2603, 0.25, 0.1846], ["O", "4c", 0.2986, 0.25, 0.4889], ["O", "4c", 0.3331, 0.25, 0.9162], ["O", "4c", 0.4116, 0.25, 0.1585], ["O", "4c", 0.4546, 0.25, 0.4104], ["O", "4c", 0.4757, 0.25, 0.775]], "relaxed_in": "r²SCAN", "starting_structure": "a measured one from the Crystallography Open Database", "slab": {"atoms": 52, "thickness_A": 17.7, "surface_cell": {"a": 3.62, "b": 9.39, "gamma": 90.0}}}, "ground_state": {"method": "r²SCAN", "program": "dft", "energy_above_hull_meV_per_atom": 7, "magnetic_order": "ferromagnetic"}, "notes_on_the_results": {"notes": ["Relaxing moves O atoms by up to 1.4 Å, so the values are of a face that has rearranged, and may no longer end as it was cut.", "The atoms of so soft a crystal can stay where the learned potential left them, with forces under the limit, so the outer atoms' moves are unsure.", "In r²SCAN+U (U = 1 eV on V) the crystal is a metal. Here it's relaxed and cut without the U, which our slabs keep only for closed shells, or for magnets with a clear gap. The slab's d or f electrons may still have settled in other orbitals than the crystal's, which isn't checked directly."]}, "run_times": {"this_property": ["The learned potential PET-OMat, first guess at the structure, which DFT may not use (52 atoms): 19 s on 4 vCPUs (Intel Xeon).", "The learned potential PET-OMat, screening and relaxations of candidate slabs, 6 runs: from 10 s (at most 96 atoms) to 16 min (at most 171 atoms, 9 faces) on 16 vCPUs (AMD EPYC), summing to 28 min.", "r²SCAN relaxation in a fixed cell, 3 runs (spin-polarised, cell with vacuum): from 3.2 min (52 atoms, 40 k-points, 10 steps) to 33 min (104 atoms, 30 k-points, 20 steps) on 16 vCPUs (AMD EPYC), summing to 49 min.", "r²SCAN single point, 5 runs (spin-polarised): from 1.9 min (52 atoms, 90 k-points, cell with vacuum) to 3.9 min (104 atoms, 45 k-points, cell with vacuum) on 16 vCPUs (AMD EPYC), summing to 14 min.", "r²SCAN single point (104 atoms, 60 k-points, spin-polarised, cell with vacuum): 13 min on 32 vCPUs (Intel Xeon).", "Together these used 31 vCPU-hours.", "These runs were for 3 cuts of its faces together."]}}